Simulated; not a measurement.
{"formula": "C13H17NO3SSe2", "space_group": "P-1", "property": "electric field gradients and quadrupole couplings", "method": {"name": "r²SCAN+rVV10", "program": "dft", "known_error": "In our tests on 74 crystals, 83 quadrupole couplings of various elements lay typically 10% from the measured ones, and within 25% four times in five, though small ones can be far off."}, "notes": ["The gradients are for atoms at rest. Vzz is the tensor's principal value of largest size. A coupling is the size of eQVzz/h, for the isotope's tabulated quadrupole moment Q (Stone, IAEA, INDC(NDS)-0833, 2021). A site's number counts its element's sites in the structure's order.", "Our tests had no ²H, and no ¹⁴N in a molecule. Where water or a CH₃, NH₃ or NH₄ group turns, a measured coupling is an average, and can be far smaller."], "caution": "Some of these results are doubtful; see the notes after them.", "values": {"sites": {"C1": {"Vzz_1e21_V_per_m2": 3.03, "asymmetry": 0.19}, "C2": {"Vzz_1e21_V_per_m2": 3.5, "asymmetry": 0.14}, "C3": {"Vzz_1e21_V_per_m2": 3.57, "asymmetry": 0.14}, "C4": {"Vzz_1e21_V_per_m2": 2.91, "asymmetry": 0.21}, "C5": {"Vzz_1e21_V_per_m2": -0.75, "asymmetry": 0.84}, "C6": {"Vzz_1e21_V_per_m2": 2.76, "asymmetry": 0.13}, "C7": {"Vzz_1e21_V_per_m2": 2.75, "asymmetry": 0.08}, "C8": {"Vzz_1e21_V_per_m2": -2.05, "asymmetry": 0.2}, "C9": {"Vzz_1e21_V_per_m2": 0.85, "asymmetry": 0.6}, "C10": {"Vzz_1e21_V_per_m2": -0.91, "asymmetry": 0.71}, "C11": {"Vzz_1e21_V_per_m2": 3.04, "asymmetry": 0.2}, "C12": {"Vzz_1e21_V_per_m2": 3.21, "asymmetry": 0.28}, "C13": {"Vzz_1e21_V_per_m2": 2.85, "asymmetry": 0.36}, "H1": {"Vzz_1e21_V_per_m2": 2.68, "asymmetry": 0.01, "isotope": "2H", "quadrupole_coupling_size_MHz": 0.185, "highest_NQR_line_MHz": 0.14}, "H2": {"Vzz_1e21_V_per_m2": 2.72, "asymmetry": 0.04, "isotope": "2H", "quadrupole_coupling_size_MHz": 0.188, "highest_NQR_line_MHz": 0.143}, "H3": {"Vzz_1e21_V_per_m2": 2.87, "asymmetry": 0.07, "isotope": "2H", "quadrupole_coupling_size_MHz": 0.199, "highest_NQR_line_MHz": 0.152}, "H4": {"Vzz_1e21_V_per_m2": 2.8, "asymmetry": 0.03, "isotope": "2H", "quadrupole_coupling_size_MHz": 0.193, "highest_NQR_line_MHz": 0.146}, "H5": {"Vzz_1e21_V_per_m2": 2.59, "asymmetry": 0.05, "isotope": "2H", "quadrupole_coupling_size_MHz": 0.179, "highest_NQR_line_MHz": 0.136}, "H6": {"Vzz_1e21_V_per_m2": 2.72, "asymmetry": 0.02, "isotope": "2H", "quadrupole_coupling_size_MHz": 0.188, "highest_NQR_line_MHz": 0.142}, "H7": {"Vzz_1e21_V_per_m2": 3.34, "asymmetry": 0.2, "isotope": "2H", "quadrupole_coupling_size_MHz": 0.231, "highest_NQR_line_MHz": 0.185}, "H8": {"Vzz_1e21_V_per_m2": 2.7, "asymmetry": 0.02, "isotope": "2H", "quadrupole_coupling_size_MHz": 0.186, "highest_NQR_line_MHz": 0.141}, "H9": {"Vzz_1e21_V_per_m2": 2.86, "asymmetry": 0.07, "isotope": "2H", "quadrupole_coupling_size_MHz": 0.198, "highest_NQR_line_MHz": 0.152}, "H10": {"Vzz_1e21_V_per_m2": 3.53, "asymmetry": 0.16, "isotope": "2H", "quadrupole_coupling_size_MHz": 0.244, "highest_NQR_line_MHz": 0.193}, "H11": {"Vzz_1e21_V_per_m2": 2.76, "asymmetry": 0.03, "isotope": "2H", "quadrupole_coupling_size_MHz": 0.191, "highest_NQR_line_MHz": 0.145}, "H12": {"Vzz_1e21_V_per_m2": 2.88, "asymmetry": 0.06, "isotope": "2H", "quadrupole_coupling_size_MHz": 0.199, "highest_NQR_line_MHz": 0.152}, "H13": {"Vzz_1e21_V_per_m2": 2.79, "asymmetry": 0.02, "isotope": "2H", "quadrupole_coupling_size_MHz": 0.193, "highest_NQR_line_MHz": 0.146}, "H14": {"Vzz_1e21_V_per_m2": 2.77, "asymmetry": 0.02, "isotope": "2H", "quadrupole_coupling_size_MHz": 0.191, "highest_NQR_line_MHz": 0.144}, "H15": {"Vzz_1e21_V_per_m2": 2.86, "asymmetry": 0.04, "isotope": "2H", "quadrupole_coupling_size_MHz": 0.198, "highest_NQR_line_MHz": 0.15}, "H16": {"Vzz_1e21_V_per_m2": 2.61, "asymmetry": 0.06, "isotope": "2H", "quadrupole_coupling_size_MHz": 0.18, "highest_NQR_line_MHz": 0.138}, "H17": {"Vzz_1e21_V_per_m2": 2.65, "asymmetry": 0.01, "isotope": "2H", "quadrupole_coupling_size_MHz": 0.183, "highest_NQR_line_MHz": 0.138}, "O1": {"Vzz_1e21_V_per_m2": -16.4, "asymmetry": 0.91, "isotope": "17O", "quadrupole_coupling_size_MHz": 10.2, "highest_NQR_line_MHz": 2.73}, "O2": {"Vzz_1e21_V_per_m2": 11.9, "asymmetry": 0.19, "isotope": "17O", "quadrupole_coupling_size_MHz": 7.4, "highest_NQR_line_MHz": 2.2}, "O3": {"Vzz_1e21_V_per_m2": 11.7, "asymmetry": 0.17, "isotope": "17O", "quadrupole_coupling_size_MHz": 7.27, "highest_NQR_line_MHz": 2.17}, "N": {"Vzz_1e21_V_per_m2": -10.4, "asymmetry": 0.31, "Vzz_axis": "at 77° to the line to its nearest atom, an H", "isotope": "14N", "quadrupole_coupling_size_MHz": 5.14, "highest_NQR_line_MHz": 4.26}, "Se1": {"Vzz_1e21_V_per_m2": -66.3, "asymmetry": 0.53}, "Se2": {"Vzz_1e21_V_per_m2": -67.5, "asymmetry": 0.53}, "S": {"Vzz_1e21_V_per_m2": 3.34, "asymmetry": 0.44, "isotope": "33S", "quadrupole_coupling_size_MHz": 5.61, "highest_NQR_line_MHz": 2.89}}}, "structure": {"cell": {"a": 6.242, "b": 10.452, "c": 11.464, "alpha": 99.47, "beta": 97.97, "gamma": 97.19}, "sites": [["C", "2i", 0.0072, 0.407, 0.3557], ["C", "2i", 0.0281, 0.2298, 0.9671], ["C", "2i", 0.0364, 0.2355, 0.4734], ["C", "2i", 0.0797, 0.7849, 0.1635], ["C", "2i", 0.134, 0.8099, 0.9527], ["C", "2i", 0.1313, 0.3434, 0.4307], ["C", "2i", 0.1892, 0.8046, 0.558], ["C", "2i", 0.2166, 0.6374, 0.6773], ["C", "2i", 0.1761, 0.1635, 0.5484], ["C", "2i", 0.2681, 0.7062, 0.1724], ["C", "2i", 0.3163, 0.7422, 0.6337], ["C", "2i", 0.3416, 0.7464, 0.9685], ["C", "2i", 0.4372, 0.7572, 0.1011], ["H", "2i", 0.0413, 0.2439, 0.7819], ["H", "2i", 0.0538, 0.7859, 0.8592], ["H", "2i", 0.0831, 0.4898, 0.3225], ["H", "2i", 0.0778, 0.0952, 0.5894], ["H", "2i", 0.1582, 0.1681, 0.9725], ["H", "2i", 0.1814, 0.9163, 0.9738], ["H", "2i", 0.1785, 0.5471, 0.9294], ["H", "2i", 0.2053, 0.6028, 0.1344], ["H", "2i", 0.266, 0.8865, 0.5237], ["H", "2i", 0.2209, 0.3745, 0.0787], ["H", "2i", 0.273, 0.1063, 0.4929], ["H", "2i", 0.3056, 0.3775, 0.4564], ["H", "2i", 0.2898, 0.2313, 0.6189], ["H", "2i", 0.3417, 0.7114, 0.2654], ["H", "2i", 0.4912, 0.7739, 0.659], ["H", "2i", 0.4641, 0.7962, 0.9249], ["H", "2i", 0.4205, 0.2934, 0.8904], ["O", "2i", 0.1216, 0.3654, 0.003], ["O", "2i", 0.3002, 0.4225, 0.7486], ["O", "2i", 0.4035, 0.3848, 0.2153], ["N", "2i", 0.3076, 0.6065, 0.9118], ["Se", "2i", 0.1983, 0.9706, 0.233], ["Se", "2i", 0.4536, 0.0574, 0.8233], ["S", "2i", 0.3687, 0.5621, 0.78]], "relaxed_in": "r²SCAN+rVV10", "starting_structure": "a measured one from the Crystallography Open Database"}, "ground_state": {"method": "r²SCAN+rVV10", "program": "dft", "energy_above_hull_meV_per_atom": 180, "magnetic_order": "none"}, "notes_on_the_results": {"notes": ["By Löwdin's projections, N's p orbital along the axis of Vzz holds 1.76 electrons, and the two across it 1.24 each on average. These counts move charge from anions to cations, so they compare only between sites with like neighbours, and to about 0.03 electron. In our tests such counts followed large changes of a gradient, but not always those of about 10%.", "Where the asymmetry is near 1, Vzz's sign and axis say little.", "The remaining notes are on the crystal's structure and ground state.", "Its volume ends 6% smaller than in the measured structure from which it began. The calculation leaves out thermal and zero-point expansion.", "In our tests on crystals of molecules, so narrow a gap in r²SCAN+rVV10 was typically 25 to 40% narrower than HSE06's, which may itself be too narrow."]}, "run_times": {"this_property": ["r²SCAN+rVV10 single point with electric field gradients (74 atoms, 72 k-points): 44 s on 16 vCPUs (Intel Xeon).", "r²SCAN+rVV10 single point (74 atoms, 72 k-points): 1.7 min on 16 vCPUs (Intel Xeon).", "Together these used 39 vCPU-minutes."]}}